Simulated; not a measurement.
{"formula": "C20H30F6FeP", "space_group": "C2/m", "property": "relaxed structure and formation energy", "method": {"name": "r²SCAN+rVV10", "program": "dft", "known_error": "On molecular and organic crystals with hydrogen in our tests, none with a Hubbard U, it put 14 formation energies 0.1 eV per atom below their measured enthalpies, and made volumes 5% too small, on average. Its competing phases and elements may have used any of our builds. Put on one zero, their energies agreed within 0.13 meV per atom in nine of ten, but about one magnetic run in fifty ended in another state."}, "notes": ["The hull is built from a list of measured and predicted phases of these elements, in the same method. Most of those were relaxed by a learned potential and then loosely by DFT, which in a few left the potential's cell as it was.", "In our tests the cohesive energies of 22 transition metals missed by 0.4 eV per atom on average, and a compound carries its elements' errors in proportion.", "The formation energy leaves out zero-point energy, which matters with so much hydrogen.", "The cohesive energy is relative to free atoms, and not to free molecules.", "An organic compound can lie far above the hull and still keep, since its bonds change only over high barriers.", "The groups are judged by their atoms' distances, and leave out bonds to metals.", "A label such as C1 counts that element's sites, in the structure's order.", "Our list of phases has no other structure of this formula, so none was compared.", "Without a U, the gap in r²SCAN+rVV10 of a compound with moments on an open d shell can be several times too narrow.", "r²SCAN+rVV10 can choose the wrong magnetic order, or give one to a crystal that really has none."], "caution": "Some of these results are doubtful; see the notes after them.", "values": {"formation_energy_eV_per_atom": -0.472, "energy_above_hull_meV_per_atom": 55, "cohesive_energy_eV_per_atom": 4.58, "band_gap_eV": 1.32, "gap_is_direct": false, "least_direct_gap_eV": 1.34, "density_g_per_cm3": 1.57, "volume_Å3_per_atom": 8.61, "magnetic_order": "ferromagnetic", "kind_of_order_is_decided_in_this_method": false, "net_moment_μB_per_formula_unit": 1.0, "covalent_groups_of_non_metals_per_formula_unit": {"C10H15": 2, "PF6": 1}, "dimensions_of_bonding": 0, "is_polar": false, "nearest_neighbours_Å": {"C–H": 1.09, "C–C": 1.43, "P–F": 1.61, "Fe–C": 2.04}, "neighbours": {"Fe": "10 C (2 at 2.04, 4 at 2.06 and 4 at 2.12 Å)", "C1, C3 and C6": "3 H at 1.09 to 1.10 Å and 1 C at 1.49 Å", "C2, C4 and C5": "3 C at 1.43 to 1.49 Å and 1 Fe at 2.04 to 2.12 Å", "P": "6 F (2 at 1.61 and 4 at 1.62 Å)", "H1, H2, H3, H4, H5, H6, H7 and H8": "1 C at 1.09 to 1.10 Å", "F1, F2 and F3": "1 P at 1.61 to 1.62 Å"}, "lowest_mixture_of_other_formulas": [{"formula": "CH4", "space_group": "I-43m", "share_of_atoms": 0.647, "formation_energy_eV_per_atom": -0.258, "structure_is_from": "the Materials Project"}, {"formula": "C", "share_of_atoms": 0.215}, {"formula": "PF5", "space_group": "P6_3/mmc", "share_of_atoms": 0.072, "formation_energy_eV_per_atom": -2.827, "structure_is_from": "the Materials Project"}, {"formula": "FeF3", "space_group": "R-3c", "share_of_atoms": 0.058, "formation_energy_eV_per_atom": -2.641, "structure_is_from": "the Materials Project"}, {"formula": "FeP2", "space_group": "Pnnm", "share_of_atoms": 0.008, "formation_energy_eV_per_atom": -0.464, "structure_is_from": "the Materials Project"}], "energy_above_that_mixture_meV_per_atom": 55}, "structure": {"cell": {"a": 13.648, "b": 9, "c": 8.535, "beta": 107.64}, "sites": [["Fe", "2a", 0, 0, 0], ["C", "4i", 0.1003, 0, 0.7074], ["C", "4i", 0.1119, 0, 0.8866], ["C", "8j", 0.1137, 0.2864, 0.9324], ["C", "8j", 0.1227, 0.1293, 0.9898], ["C", "8j", 0.143, 0.0792, 0.1559], ["C", "8j", 0.1633, 0.1742, 0.3049], ["P", "2d", 0, 0.5, 0.5], ["H", "4i", 0.1765, 0, 0.6892], ["H", "8j", 0.06, 0.0988, 0.6467], ["H", "8j", 0.0542, 0.2996, 0.815], ["H", "8j", 0.0958, 0.3602, 0.0215], ["H", "8j", 0.1304, 0.1271, 0.3956], ["H", "8j", 0.1331, 0.2864, 0.277], ["H", "8j", 0.1853, 0.3258, 0.9142], ["H", "8j", 0.2466, 0.1816, 0.3633], ["F", "4h", 0, 0.3198, 0.5], ["F", "4i", 0.3864, 0, 0.3691], ["F", "4i", 0.4498, 0, 0.6495]], "relaxed_in": "r²SCAN+rVV10", "before_relaxation": {"source": "a measured one from the Crystallography Open Database", "space_group": "C2/m", "cell": {"a": 14.186, "b": 8.958, "c": 8.99, "beta": 110.28}, "sites": [["Fe", "2a", 0, 0, 0], ["C", "4i", 0.0977, 0, 0.7226], ["C", "4i", 0.1113, 0, 0.8976], ["C", "8j", 0.1165, 0.2895, 0.9423], ["C", "8j", 0.1223, 0.1297, 0.9966], ["C", "8j", 0.1408, 0.0798, 0.156], ["C", "8j", 0.1619, 0.1773, 0.2996], ["P", "2d", 0, 0.5, 0.5], ["H", "4i", 0.1666, 0, 0.7218], ["H", "8j", 0.0611, 0.0891, 0.6699], ["H", "8j", 0.0658, 0.2985, 0.836], ["H", "8j", 0.0978, 0.3534, 0.0162], ["H", "8j", 0.1324, 0.1323, 0.3727], ["H", "8j", 0.1325, 0.2762, 0.2672], ["H", "8j", 0.182, 0.3206, 0.9395], ["H", "8j", 0.2347, 0.187, 0.3526], ["F", "4h", 0, 0.3213, 0.5], ["F", "4i", 0.389, 0, 0.3702], ["F", "4i", 0.4546, 0, 0.6409]]}}, "measured": ["Measured at 173 K: a = 14.186 Å, b = 8.958 Å, c = 8.990 Å and β = 110.28° (Acta Crystallographica E, 2007; COD 2213663). The relaxed volume is 6.8% smaller. In the measured cell, the relaxed fractional coordinates put every atom but H within 0.16 Å of its measured place, and every H within 0.37 Å. A measured place of H is often rough, above all where it was found with X-rays, which hardly see H and put it too near the atom that it is bonded to."], "notes_on_the_results": {"notes": ["DFT reaches this structure both by itself and after a learned potential has taken the relaxation's first steps. No distortion of lower symmetry was looked for, except any that an order of spins or orbitals brings, so the crystal may be unstable against one.", "Another state ties with parallel spins, which are shown by convention.", "Its volume ends 7% smaller than in the measured structure from which it began. The calculation leaves out thermal and zero-point expansion.", "The strongest bonds, judged by their lengths, form separate FeC₂₀H₃₀ and PF₆ groups, and the shortest contact between those is H–H at 2.36 Å. That joins two of one kind of part, and not parts of different kinds. Between atoms other than H it is C–F at 3.21 Å.", "The formation energy is relative to ferromagnetic bcc Fe, graphite, black P (measured enthalpies usually start from red P or else from white P, which lies higher), H₂ molecules and F₂ molecules.", "The magnetic order is undecided, since the lowest states are too close to rank with confidence. The spins lie 8.2 Å or more apart and hardly couple, so they would be paramagnetic at all but the lowest temperatures.", "The band gap is indirect, from the zone-boundary point k = (1, 0, 0) to Γ. Both edges of the gap belong to the minority spin. The least direct gap within one spin lies at the zone-boundary point k = (1, 0, 0). Here k is in the reciprocal axes of the conventional cell."]}, "run_times": {"relaxation_and_ground_state": ["The learned potential PET-OMat, first guess at the structure, which DFT may not use (58 atoms): 32 s on 4 vCPUs (AMD EPYC).", "r²SCAN+rVV10 single point, 15 runs: from 7 s (58 atoms, 18 k-points, light settings) to 30 s (58 atoms, 98 k-points, spin-polarised) on 16 vCPUs (AMD EPYC), summing to 3.8 min.", "r²SCAN+rVV10 relaxation, 6 runs (spin-polarised): from 16 s (58 atoms, 24 k-points, 2 steps) to 43 s (58 atoms, 24 k-points, 13 steps) on 16 vCPUs (AMD EPYC), summing to 3.0 min.", "r²SCAN+rVV10 single point with band energies, 2 runs (58 atoms, 98 k-points, spin-polarised): 23 s (bands at 29 k-points) and 50 s (bands at 60 k-points) on 16 vCPUs (AMD EPYC).", "Together these used 2.2 vCPU-hours."]}}